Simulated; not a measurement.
{"formula": "MgSe2", "space_group": "P6_3/mmc", "property": "relaxed structure and formation energy", "method": {"name": "r²SCAN+rVV10", "program": "dft"}, "notes": ["A learned potential took the relaxation's first steps, and DFT finished it. No distortion of lower symmetry was looked for, except any that an order of spins or orbitals brings, so the crystal may be unstable against one.", "The hull is built from a list of measured and predicted phases of these elements, in the same method. Most of those were relaxed by a learned potential and then loosely by DFT, which in a few left the potential's cell as it was.", "The formation energy is relative to hcp Mg and trigonal Se."], "caution": "Some of these results are doubtful; see the notes after them.", "structure": {"cell": {"a": 4.151, "c": 9.848}, "sites": [["Mg", "2a", 0, 0, 0], ["Se", "4f", "1/3", "2/3", 0.1293]], "relaxed_in": "r²SCAN+rVV10", "before_relaxation": {"source": "a calculated one from the Alexandria database", "space_group": "P6_3/mmc", "cell": {"a": 4.221, "c": 9.915}, "sites": [["Mg", "2a", 0, 0, 0], ["Se", "4f", "1/3", "2/3", 0.1281]]}}, "values": {"formation_energy_eV_per_atom": -0.873, "energy_above_hull_meV_per_atom": 131, "cohesive_energy_eV_per_atom": 3.28, "band_gap_eV": 0.22, "gap_is_direct": false, "least_direct_gap_eV": 0.34, "density_g_per_cm3": 4.12, "volume_Å3_per_atom": 24.49, "magnetic_order": "none", "dimensions_of_bonding": 3, "is_polar": false, "nearest_neighbours_Å": {"Se–Se": 2.38, "Mg–Se": 2.71}, "neighbours": {"Mg": "6 Se at 2.71 Å [MgSe₆ octahedron, angles 80 to 100°]", "Se": "1 Se at 2.38 Å and 3 Mg at 2.71 Å"}, "lowest_mixture_of_other_formulas": [{"formula": "MgSe", "space_group": "Fm-3m", "share_of_atoms": 0.667, "formation_energy_eV_per_atom": -1.473, "structure_is_from": "the Materials Project"}, {"formula": "Se", "share_of_atoms": 0.333}], "energy_above_that_mixture_meV_per_atom": 109}, "notes_on_the_results": {"notes": ["With a gap as narrow as this crystal's, r²SCAN+rVV10 can put the wrong valley lowest, as it does in Ge.", "Through its 6 Se, Mg shares edges with 6 Mg.", "The crystal lies 131 meV per atom above another structure of this formula, one from the Materials Project in space group Pa-3. That structure has a formation energy of −1.004 eV per atom and 22.2 Å³ per atom, and is listed with 12 atoms in its primitive cell. On its own mesh of k-points, that structure's gap is 2.1 eV in r²SCAN+rVV10. The Materials Project or the COD lists a sample in that space group.", "No moments survive from a start with parallel spins.", "The band gap is indirect, from a point near k = (0.23, 0, 0) to Γ. The least direct gap lies at Γ. Here k is in the reciprocal axes of the conventional cell.", "In r²SCAN+rVV10, a gap as narrow as this crystal's is often half the real one, or less."], "on_the_method": {"known_error": "On compounds with a large volume per atom in our tests, it missed measured formation enthalpies by 0.06 eV per atom and volumes by 1.7% on average. Its competing phases and elements may have used any of our builds. Put on one zero, their energies agreed within 0.13 meV per atom in nine of ten, but about one magnetic run in fifty ended in another state."}}, "run_times": {"relaxation_and_ground_state": ["The learned potential PET-MAD, first guess at the structure, which DFT may not use (6 atoms): 11 s on 4 vCPUs (AMD EPYC).", "r²SCAN+rVV10 single point, 4 runs (6 atoms): from 5 s (108 k-points, light settings) to 13 s (108 k-points, spin-polarised) on 4 vCPUs (Intel Xeon), summing to 40 s.", "r²SCAN+rVV10 relaxation (6 atoms, 147 k-points, 7 steps): 15 s on 4 vCPUs (Intel Xeon).", "r²SCAN+rVV10 single point with band energies, 2 runs (6 atoms, 256 k-points): 8 s (bands at 13 k-points) and 19 s (bands at 105 k-points) on 4 vCPUs (Intel Xeon).", "Together these used 6.2 vCPU-minutes."]}}